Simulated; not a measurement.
{"formula": "BaF2", "space_group": "Fm-3m", "property": "Seebeck coefficient against doping and temperature", "of": {"carriers": "holes"}, "method": {"name": "Boltzmann equation at a constant relaxation time, on r²SCAN's bands with spin–orbit coupling", "program": "The DFT code and BoltzTraP2 26.3.1"}, "notes": ["BoltzTraP2 interpolated the bands from 55 k-points that symmetry leaves distinct, and misses further points near the edges by about 3 meV.", "Each mass is that of one parabolic band with as many holes and the same conductivity or Seebeck coefficient.", "While one sign of carrier conducts, the coefficient depends on how the relaxation time changes with energy, and not on its length. The second set of values has scattering in proportion to the density of states, which in doped crystals missed measurements by more, nearly always falling short, and sometimes had the wrong sign.", "Doping only moves the Fermi level in the static crystal's bands, which is crude at 10²¹ per cm³. Phonon drag and polarons are left out, and whether the crystal can be so doped or so heated isn't calculated.", "The remaining notes are on the crystal's structure and ground state.", "The gap of a halide in r²SCAN is typically 25 to 35% too narrow, by our tests."], "caution": "Some of these results are doubtful; see the notes after them.", "values": {"net_doping_per_cm3": [1e+18, 1e+19, 1e+20, 1e+21], "seebeck_coefficient_microvolt_per_K": {"300 K": [883, 684, 486, 287], "600 K": [928, 730, 532, 333], "900 K": [961, 763, 565, 366]}, "seebeck_coefficient_with_scattering_by_density_of_states_microvolt_per_K": {"300 K": [865, 666, 468, 273], "600 K": [934, 736, 538, 340], "900 K": [977, 780, 582, 384]}, "conductivity_over_relaxation_time_1e18_per_ohm_m_s": {"300 K": [0.0042, 0.042, 0.41, 4.0], "600 K": [0.0028, 0.028, 0.28, 2.8], "900 K": [0.0022, 0.022, 0.22, 2.2]}, "fermi_level_below_the_valence_band_top_eV": {"300 K": [-0.22, -0.16, -0.1, -0.04], "600 K": [-0.48, -0.36, -0.24, -0.12], "900 K": [-0.75, -0.57, -0.39, -0.21]}, "conductivity_mass_in_electron_masses": {"300 K": [6.8, 6.8, 6.8, 7.0], "600 K": [9.9, 9.9, 9.9, 10], "900 K": [13, 13, 13, 13]}, "seebeck_mass_in_electron_masses": {"300 K": [20, 20, 20, 20], "600 K": [14, 15, 15, 14], "900 K": [12, 12, 12, 12]}, "highest_power_factor_over_relaxation_time_1e10_W_per_m_K2_s": {"300 K": 33, "600 K": 31, "900 K": 30}, "doping_at_that_power_factor_per_cm3": {"300 K": 1e+21, "600 K": 1e+21, "900 K": 1e+21}, "seebeck_coefficient_at_that_power_factor_microvolt_per_K": {"300 K": 287, "600 K": 333, "900 K": 366}, "gap_of_these_bands_eV": 7.4}, "structure": {"cell": {"a": 6.194}, "sites": [["Ba", "4a", 0, 0, 0], ["F", "8c", 0.25, 0.25, 0.25]], "relaxed_in": "r²SCAN", "starting_structure": "a measured one from the Crystallography Open Database"}, "ground_state": {"method": "r²SCAN", "program": "dft", "energy_above_hull_meV_per_atom": 0, "magnetic_order": "none"}, "notes_on_the_results": {"notes": ["The holes are so heavy that they may hop rather than move in bands, which the calculation assumes.", "The bands have a gap of 7.40 eV, against a gap of 7.41 eV without spin–orbit coupling.", "Within 0.3 eV of their top, the valence bands have maxima at a point near k = (0.47, 0.47, 0) (12 valleys), at Γ (one valley, 0.07 eV lower), at Γ (one valley, 0.20 eV lower) and at X (3 valleys, 0.28 eV lower). Here k is in the reciprocal axes of the conventional cell. Valleys with a barrier of under 15 meV between them count as one.", "The highest power factor is sought among the dopings of 10¹⁷ to 10²¹ per cm³ that give the coefficient the carriers' own sign, and leave the Fermi level within 0.5 eV of the gap. At 300, 600 and 900 K it is still rising at one of those limits."], "on_the_method": {"known_error": "In our only tests with gaps over 1 eV in r²SCAN, on three oxides and TiCoSb, whose gaps reach 2.2 eV, it fell short of all 14 measured coefficients, typically by a third."}}, "run_times": {"this_property": ["r²SCAN+SOC single point with band energies, 3 runs (3 atoms, 6×6×6 k-mesh): from 5 s (bands at 10 k-points) to 8 s (bands at 50 k-points) on 4 vCPUs (AMD EPYC), summing to 21 s.", "BoltzTraP2, band interpolation and Boltzmann transport (3 atoms, 7 bands, 55 irreducible k-points): 11 s on 4 vCPUs (AMD EPYC).", "BoltzTraP2, band interpolation and search for valleys (3 atoms, 7 bands, 55 irreducible k-points): 5 s on 4 vCPUs (AMD EPYC).", "Together these used 2.5 vCPU-minutes."]}}